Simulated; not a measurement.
{"property": "capture of carriers at a defect's level", "host": "Hf₀.₅Zr₀.₅O₂ in hafnia's polar orthorhombic form, with Hf and Zr in alternate (001) planes", "formula": "HfZrO4", "space_group": "Pc", "defect": "an interstitial H next to an interstitial O", "symbol": "H_i–O_i", "level": "(+1/0)", "method": "Every value is calculated by DFT, and not measured, in our plane-wave PAW DFT code. Each is under its method's name: the screened hybrid HSE06; DD-r²SCAN, which is r²SCAN with a share of 1/ε∞ = 0.205 of unscreened exact exchange; the middle-range hybrid HISS; or plain r²SCAN, whose gap is too narrow. The cell has 144 sites, on r²SCAN's lattice, with one mean-value k-point and smooth cutoffs centred on 510 eV (HSE06 and HISS) and 540 eV (DD-r²SCAN and r²SCAN). Each charge's start came from a search of many sites, shapes and spins in r²SCAN and HSE06, on an earlier build, or from further HSE06 relaxations that bettered it. HSE06 relaxed those starts. To find two states that a downhill path joins, one charge's structure is then given the other charge and relaxed. Each method relaxed both states at those spins, and followed each along the line through the minima, with closed shells kept unpolarised. Lower electronic states were searched for at both minima's structures, and not at the other points. The points take a looser SCF tolerance than the default, which moved a test's energy by under 0.2 meV. Where the carrier leaves its orbital on the defect, the difference of the two curves is extended as a straight line. Levels have Kumagai and Oba's correction (Phys. Rev. B 89, 195205), and count from that method's own band edges. The ions beyond the cell are added, as a second vibration that a point charge displaces, to the relaxation energies, Huang–Rhys factors, light, barriers and cross-sections. Cross-sections follow Alkauskas, Yan and Van de Walle (Phys. Rev. B 90, 075202), on each method's anharmonic curves. All take HSE06's electron–phonon coupling with the bands within 26 meV of the edge, uncorrected for the cell's charge, and a point charge's Sommerfeld factor at HSE06's harmonic mean mass. That analysis is by our own code. There is no spin–orbit coupling, dispersion term, vibrational entropy or narrowing of the gap by vibrations.", "lab_check": {"result": "This kind missed most of the marks that were set before it was compared with measurements. Only its levels passed. The figures are HSE06's, mostly for Si, Ge and GaN, and no gate oxide or silicon nitride was checked.", "levels": "Passed in HSE06 and DD-r²SCAN, and missed in the other two. 55 of 57 were found, and missed by 0.13 eV on average (10% of the gap), and by up to 0.67. DD-r²SCAN's missed by 0.13, HISS's by 0.18 and r²SCAN's by 0.28. Differences within a host missed by 0.14 eV, which is 90% of their mean size, though those over 0.2 eV had the right sign in 93% of pairs. The only three in oxides (Ga₂O₃ and ZnO) were all about 0.4 eV too shallow (34 to 71% of their depth). HSE06's gaps of GaN and AlN are 8% too narrow, and the other hybrids' 5 to 16% too wide. Oxides' gaps may be further off.", "relaxation_energies": "Missed. 20 were too large by 0.17 eV on average (53% of the measured mean), as an offset and not a factor, and the other hybrids' were larger still. In GaN about 0.07 eV of that comes from how the measured ones are defined. Changes within a host were good to 28%, and those over 0.1 eV had the right sign in 96% of pairs. Ten phonon energies were 37% too low, largely as they leave out the ions beyond the cell.", "light": "Missed. All 16 energies were too low, by 0.45 eV on average (17%; DD-r²SCAN's missed by 12% and HISS's by 11%) and by up to 1.3 in ZnO, though changes over 0.2 eV within a host all had the right sign. Ten widths in GaN were within 11% on average, but their order was unreliable.", "cross_sections": "Missed badly. 30 of 44 got a value. The 16 that release under three times their relaxation energy were off by a median factor of 10, and by up to 10⁵. The other 14 were off by a median factor of about 6,000, and by up to 10¹⁰ or more, nearly all too low, as were all 7 at attractive centres.", "barriers": "Missed. The cross-sections' own had a value for only 11, which missed by 0.02 eV on average, or as much as their size. Of the 16 classical barriers on the curves, 8 were under 0.1 eV, and the rest were 0.12 to 2.3 eV. So a high barrier or a small cross-section here doesn't show that the real capture is slow."}, "known_error": "A random sample, of 69 levels of 25 defects, was repeated in HSE06 in a cell about twice as large, at one k-point. In gaps over 2 eV the levels moved by 0.3% of the gap on average, the relaxation energies by 1.5% of their mean and the barriers by 5% of theirs. In narrower gaps those were 1.3%, 7% and 27%, the last mostly in a few cases. Cross-sections typically moved under twofold, but at worst by over 10⁵ (in Ge). By the later, fuller set of those repeats, about one in nine distances between the minima, and one in seven Huang–Rhys factors, moved by 10% or more. Searching 26 crossings in all coordinates changed their barriers by about 20% of their mean, and lowered 5 by over 0.1 eV. In a small cell, VASP's HSE06 repeated 172 sums of the two relaxation energies to 0.3% of their mean in the wider gaps, and to 0.5% in the narrower. In one more it ended in another electronic state, and was 55% higher. A barrier that rests on an extended curve is rough. Searching 61 defects again, with three times the random moves, found a lower state at 7 of their 183 stable charges (4%).", "definitions": "Q is the mass-weighted distance along the straight line from the higher charge's minimum (x = 0) to the lower's (x = 1). A charge's relaxation energy is its energy at the other's structure above its own minimum. Its phonon energy is from the cell's curvature along Q about that minimum, and its Huang–Rhys factor counts the phonons in its relaxation. A barrier on the curves is the least classical energy at which the two states meet, with the carrier at its band's edge. Tunnelling or a crossing off the line can make a real activation energy far lower, and a repulsive centre's field adds to it. Marcus's is (released − λ)²/4λ, for the mean relaxation energy λ, where the two are within twofold. A capture is inverted if it releases more than the final charge's relaxation energy. Light's energies are vertical ones, between the level and that band's edge. They're given where they lie in the gap and both charges keep the carrier on the defect, and don't show that it glows. A width is at half height, for a Gaussian. It takes one vibration along the line for all those in the cell, and so is narrower than they would give wherever soft and stiff ones both take part. A cross-section is for direct capture by many phonons alone, into one final structure, and is the coefficient over √(3kT/m), with the density-of-states mass. It leaves out capture through excited or hydrogen-like states, other vibrations, Auger capture and light, so a real one can be far larger. The carrier is taken to be in its band, though many oxides trap holes by themselves. A host's atom between the sites, with an empty site beside it, has sometimes just swung aside by about 1 Å, with its bonds whole. A small v is a vacancy.", "notes_with_values_in_HSE06_unless_they_name_another_method": ["In this host HSE06 traps a hole with no defect, about 0.35 eV from its band's edge. So a defect binds one only by as much as its level is deeper than that.", "Some of these results are doubtful; see the notes after them."], "band_gap_eV": {"HSE06": 5.62, "DD-r²SCAN": 6.33, "HISS": 6.49, "r²SCAN": 4.47}, "level_above_valence_band_eV": {"HSE06": 1.96, "DD-r²SCAN": 2.16, "HISS": 2.58, "r²SCAN": 0.94}, "distance_between_the_minima_u½Å": {"HSE06": 3.93, "DD-r²SCAN": 3.91, "HISS": 3.95, "r²SCAN": 3.94}, "longest_move_of_an_atom_Å": {"HSE06": 0.51, "DD-r²SCAN": 0.52, "HISS": 0.54, "r²SCAN": 0.5}, "part_of_each_relaxation_energy_from_ions_beyond_the_cell_eV": 0.29, "states": [{"charge": 1, "net_spin_μB": 0, "structure_in_HSE06": "One O lies between the sites, with 1 O at 1.43 Å, 2 Hf at 2.09 to 2.21 Å and 1 Zr at 2.37 Å. One H lies between the sites, with 1 O at 0.99 Å. Those two atoms are 3.23 Å apart. Of the host's other atoms, these have drawn together: O–Zr from 3.23 to 2.51 Å. Of the host's other atoms, these have drawn apart: O–Hf from 2.14 to 3.08 Å.", "relaxation_is_a_rough_one_from_an_extended_curve_in": "r²SCAN", "relaxation_energy_eV": {"HSE06": 2.71, "DD-r²SCAN": 2.76, "HISS": 3.31, "r²SCAN": 1.91}, "phonon_energy_meV": {"HSE06": 59, "DD-r²SCAN": 59, "HISS": 63, "r²SCAN": 54}, "Huang_Rhys_factor": {"HSE06": 45.0, "DD-r²SCAN": 45.0, "HISS": 52.0, "r²SCAN": 33.0}}, {"charge": 0, "net_spin_μB": 1, "structure_in_HSE06": "One O lies between the sites, with 1 H at 0.98 Å, 1 Hf at 2.14 Å, 2 Zr at 2.21 to 2.39 Å and 5 O at 2.30 to 2.71 Å. One O lies between the sites, with 4 O at 2.05 to 2.50 Å, 2 Hf at 2.09 to 2.13 Å and 1 Zr at 2.23 Å. One H lies between the sites, with 1 O at 0.98 Å. A 3-fold site of O is empty, 1.16 Å from the O, 1.22 Å from the O and 2.07 Å from the H.", "relaxation_is_a_rough_one_from_an_extended_curve_in": "HSE06, HISS and r²SCAN", "relaxation_energy_eV": {"HSE06": 3.98, "DD-r²SCAN": 3.86, "HISS": 4.46, "r²SCAN": 3.63}, "phonon_energy_meV": {"HSE06": 37, "DD-r²SCAN": 37, "HISS": 38, "r²SCAN": 34}, "Huang_Rhys_factor": {"HSE06": 100.0, "DD-r²SCAN": 100.0, "HISS": 110.0, "r²SCAN": 100.0}}], "electron_capture": {"reaction": "H_i–O_i(+1) + e⁻ → H_i–O_i(0)", "centre": "attractive", "energy_released_eV": {"HSE06": 3.66, "DD-r²SCAN": 4.18, "HISS": 3.91, "r²SCAN": 3.53}, "barrier_rests_on_an_extended_curve_in": "HSE06, DD-r²SCAN, HISS and r²SCAN", "barrier_on_the_curves_eV": {"HSE06": 0.01, "DD-r²SCAN": 0.0, "HISS": 0.02, "r²SCAN": 0.0}, "Marcus's_barrier_eV": {"HSE06": 0.01, "DD-r²SCAN": 0.06, "HISS": 0.0, "r²SCAN": 0.05}, "emitted_light_eV": {"DD-r²SCAN": 0.32}, "no_cross_section": "No usable electron–phonon coupling was obtained."}, "hole_capture": {"reaction": "H_i–O_i(0) + h⁺ → H_i–O_i(+1)", "centre": "neutral", "energy_released_eV": {"HSE06": 1.96, "DD-r²SCAN": 2.16, "HISS": 2.58, "r²SCAN": 0.94}, "barrier_on_the_curves_eV": {"DD-r²SCAN": 0.08, "HISS": 0.08}, "Marcus's_barrier_eV": {"HSE06": 0.14, "DD-r²SCAN": 0.1, "HISS": 0.11, "r²SCAN": 0.3}, "absorbed_light_that_frees_the_carrier_eV": {"DD-r²SCAN": 6.01}, "no_cross_section": "No usable electron–phonon coupling was obtained."}, "agreement_between_methods": {"the_level_lies": {"in the gap's lower half": "HSE06, DD-r²SCAN, HISS and r²SCAN"}, "the_lower_barrier_on_the_curves_is": {"the electron's": "HSE06, DD-r²SCAN, HISS and r²SCAN"}, "the_electron's_capture_is": {"not inverted": "HSE06, HISS and r²SCAN", "inverted": "DD-r²SCAN"}, "the_hole's_capture_is": {"not inverted": "HSE06, DD-r²SCAN, HISS and r²SCAN"}, "range_of_λ_among_the_hybrids_as_percent_of_its_mean": 16}, "atoms_in_HSE06": {"orbital_that_takes_the_carrier": "By Löwdin's projections at x = 0.4 and one k-point, which can make like atoms differ, it has 43% on O1 (mostly p) and 40% on O3 (mostly p), and 1% on the half of the atoms that is furthest from the defect.", "bonds_and_near_distances_that_change_most_Å_from_+1_to_0": ["O3–O1 1.430 → 2.051", "O8–Hf2 2.488 → 2.634", "Zr2–O1 2.368 → 2.232", "O2–Zr3 2.512 → 2.389", "O3–Zr4 2.205 → 2.098", "O10–Hf1 2.112 → 2.219"], "columns": "atom | place at x = 0, in Å from the defect's middle | move to x = 1, in Å | moments at x = 0 and 1, in μB | Bader charges likewise", "nearest_atoms": ["O1 | -0.48 -0.50 1.46 | 0.39 -0.27 -0.20 | 0.00 0.52 | -0.70 -0.99", "H1 | 0.48 0.50 -1.46 | -0.04 0.13 -0.12 | 0.00 0.00 | 0.60 0.60", "O2 | -0.01 0.09 -0.70 | -0.03 0.14 -0.12 | 0.00 0.02 | -1.32 -1.32", "O3 | -1.31 -0.53 2.62 | -0.15 -0.10 0.15 | 0.00 0.39 | -0.75 -1.12", "O4 | 1.42 0.08 -2.65 | 0.02 -0.01 -0.04 | 0.00 0.00 | -1.38 -1.38", "Hf1 | -2.05 -1.69 0.76 | 0.09 0.07 0.10 | 0.00 0.00 | 2.75 2.76", "Zr1 | 0.47 -1.65 -1.94 | -0.01 0.03 0.01 | 0.00 0.00 | 2.73 2.73", "Hf2 | 0.82 1.20 0.93 | 0.00 -0.07 0.00 | 0.00 0.01 | 2.79 2.79", "Zr2 | 0.50 -1.57 3.33 | -0.07 0.03 -0.04 | 0.00 0.00 | 2.74 2.74", "O5 | 1.35 0.23 2.77 | -0.02 0.04 0.07 | 0.00 0.00 | -1.35 -1.35", "O6 | -1.32 -0.57 -2.65 | -0.01 0.00 -0.01 | 0.00 0.00 | -1.35 -1.35", "O7 | -0.53 2.13 -3.00 | 0.00 0.00 -0.02 | 0.00 0.00 | -1.39 -1.39", "O8 | -0.90 2.34 -0.47 | -0.06 0.08 -0.05 | 0.00 0.00 | -1.36 -1.35", "O9 | -0.68 -2.96 2.04 | -0.02 -0.10 0.02 | 0.00 0.00 | -1.39 -1.38", "Zr3 | -2.09 1.09 -1.70 | 0.00 0.01 0.00 | 0.00 0.00 | 2.75 2.75", "Zr4 | -2.24 1.32 3.36 | 0.02 -0.09 -0.02 | 0.00 0.01 | 2.74 2.74", "O10 | -3.50 -2.58 -0.50 | 0.03 0.03 0.02 | 0.00 0.00 | -1.39 -1.39"]}, "curves_in_HSE06": {"columns": "x | Q in u½Å | the cell's energy in eV above its own minimum, of H_i–O_i(+1) | of H_i–O_i(0). Brackets mark a point that the curve leaves out, as one charge's electrons are changing their state there or before it, and a dash one that wasn't obtained.", "points": ["-0.51 | -2.01 | 2.648 | –", "-0.40 | -1.57 | 1.442 | –", "-0.28 | -1.11 | 0.634 | –", "-0.17 | -0.68 | 0.215 | (3.745)", "0.00 | 0.00 | 0.000 | (3.366)", "0.20 | 0.79 | 0.206 | 2.288", "0.40 | 1.57 | 0.691 | 1.191", "0.60 | 2.36 | 1.303 | 0.478", "0.80 | 3.14 | 1.915 | 0.108", "1.00 | 3.93 | 2.422 | 0.000", "1.22 | 4.80 | (2.833) | 0.111", "1.53 | 5.99 | (3.266) | 0.557", "1.87 | 7.33 | – | 1.365", "2.25 | 8.82 | – | 2.597"]}, "host_crystal": {"primitive_cell_Å": ["0.0000 5.0511 0.0000", "-0.0077 0.0000 5.0781", "5.2654 0.0000 -0.0080"], "supercell_matrix": [[-2, 1, -1], [1, -2, -1], [-1, -2, 1]], "nearest_image_Å": 12.5, "means_over_directions_in_r²SCAN": {"optical_permittivity": 4.88, "static_permittivity": 23.6, "mean_longitudinal_optical_phonon_meV": 83}, "masses_of_one_band_and_valley_in_HSE06": {"electron": {"density_of_states": 1.8, "harmonic_mean": 1.8}, "hole": {"density_of_states": 2.5, "harmonic_mean": 1.7}}}, "notes_on_the_results": {"notes_with_values_in_HSE06_unless_they_name_another_method": ["This H_i–O_i(+1) lies 0.63 eV above the lowest that was found at that charge, and so is metastable. The level between the two charges' lowest states is at 2.60 eV from the valence band's edge.", "At the other charge's structure H_i–O_i(+1) has a lower electronic state than the one whose values are given: by 0.35 eV in HSE06 (net spin 2 μB), 0.43 eV in DD-r²SCAN (net spin 0 μB) and 0.48 eV in HISS (net spin 0 μB).", "H_i–O_i(0) is never the lowest charge (a negative U), by at least 0.61 eV: +1 and -1 are equal at 1.98 eV from the valence band's edge.", "In DD-r²SCAN the carrier changes its orbital on the defect between the minima. The curves keep to one orbital, so barriers beyond that change are less sure."]}, "run_times": ["HSE06 relaxation and search for lower electronic states in our DFT code, 4 runs (146 atoms): 31 to 56 s each on one H100.", "HSE06 in our DFT code: both charges' relaxations, the points of both curves, and the searches for lower electronic states (146 atoms): 250 s on one H100.", "HSE06 relaxation of the perfect supercell, and band edges in the primitive cell, in our DFT code (144 atoms): 24 s on one H200.", "HSE06 electron–phonon couplings with the band edges in our DFT code (146 atoms): 60 s on one H100.", "DD-r²SCAN in our DFT code: both charges' relaxations, the points of both curves, and the searches for lower electronic states (146 atoms): 287 s on one H100.", "DD-r²SCAN relaxation of the perfect supercell, and band edges in the primitive cell, in our DFT code (144 atoms): 24 s on one H200.", "HISS in our DFT code: both charges' relaxations, the points of both curves, and the searches for lower electronic states (146 atoms): 302 s on one H100.", "HISS relaxation of the perfect supercell, and band edges in the primitive cell, in our DFT code (144 atoms): 34 s on one H200.", "r²SCAN in our DFT code: both charges' relaxations, the points of both curves, and the searches for lower electronic states (146 atoms): 1,233 s on 32 vCPUs (AMD EPYC 9755).", "r²SCAN relaxation of the perfect supercell, and band edges in the primitive cell, in our DFT code (144 atoms): 17 s on 32 vCPUs (AMD EPYC)."]}